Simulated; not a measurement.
{"series": "on α-cristobalite SiO₂(101) with 4.9 single silanols per nm²: first M(C₅H₅)₂ binds at O–H and loses Cp as CpH; and in this step HCOOH replaces the grafted group's Cp with O₂CH, releasing CpH", "what_changes": "the central atom M", "about": "These values are gathered from the members' own records, and the series may have further members that aren't given here. A pair of members is compared in the methods that have both. The methods disagree on it if two put it in opposite orders, each by more than any stated margin, and it's otherwise too close to tell if one is within that margin. Signs are counted likewise. A percentage is null where the mean size is within the margin. Agreement between methods doesn't show that they're right.", "quantities": [{"quantity": "the barrier from the lowest earlier minimum on the surface to the saddle, in eV", "methods_and_checks": ["Plane-wave PAW DFT on slabs in the DFT code, with no zero-point terms. A learned potential proposed the structures, r²SCAN+rVV10 converged them, and any other method is a single point on those. This sort of step missed our check against measurements. Against 4 measured apparent activation energies, of silanes with silica's OH and of water with Al–CH₃, with zero-point terms added, r²SCAN+rVV10 was off by 0.27 eV on average (31% of their mean size), and too low in 2. On the same structures the error was 0.26 eV (30%) in HSE06-D3(BJ), 0.28 eV (33%) in rev-vdW-DF2, 0.48 eV (56%) in RPBE. Of 5 differences over 0.3 eV between those cases, r²SCAN+rVV10 had the right sign in 3, and was off by 0.45 eV (55%) on average. One reference was measured in supercritical CO₂, and one is our slope through two measured rates. No barrier of a metal precursor, or on a nitride, was checked. As a rough test of energies, one molecule's ligand exchanges in r²SCAN+rVV10 released this share of a whole cycle's measured heat, which includes the film's condensation: 72% for Al₂O₃. RPBE has no dispersion term, so can put a state that dispersion binds, as it does a large adsorbed molecule, far too high. The methods' agreement is therefore also counted without it."], "members": [{"member": "Co", "note": "Its own record lists a doubt. ", "r²SCAN+rVV10": 0.77, "HSE06-D3(BJ)": 0.43, "rev-vdW-DF2": 1.19, "RPBE": 0.86, "ωB97M-V": 0.71}, {"member": "Fe", "r²SCAN+rVV10": 0.41, "HSE06-D3(BJ)": 0.5, "rev-vdW-DF2": 0.29, "RPBE": 0.23, "ωB97M-V": 0.71}, {"member": "Mn", "note": "Its own record lists a doubt.", "r²SCAN+rVV10": 0.41, "HSE06-D3(BJ)": 0.47, "rev-vdW-DF2": 0.35, "RPBE": 0.19, "ωB97M-V": 0.62}, {"member": "Ni", "note": "Its own record lists a doubt. Its largest rise ends at a product far above its lowest.", "r²SCAN+rVV10": 0.97, "HSE06-D3(BJ)": 1.29, "rev-vdW-DF2": 0.61, "RPBE": 0.86, "ωB97M-V": 1.45}, {"member": "Ru", "note": "Its value was withheld."}], "agreement": {"margin": 0.03, "all methods but RPBE": {"on_each_member's_sign": {"agree": 4, "disagree": 0}, "on_each_pair's_order": {"agree": 2, "disagree": 4}}, "all methods": {"on_each_member's_sign": {"agree": 4, "disagree": 0}, "on_each_pair's_order": {"agree": 2, "disagree": 4}}, "HSE06-D3(BJ) against r²SCAN+rVV10": {"on_each_member's_sign": {"agree": 4, "disagree": 0}, "on_each_pair's_order": {"agree": 3, "disagree": 2, "too_close_to_tell": 1}, "mean_difference": 0.0325, "mean_absolute_difference_as_percent_of_the_mean_size": 31.6, "mean_absolute_difference_in_changes_between_members_as_percent_of_their_mean_size": 98.5}, "rev-vdW-DF2 against r²SCAN+rVV10": {"on_each_member's_sign": {"agree": 4, "disagree": 0}, "on_each_pair's_order": {"agree": 4, "disagree": 1, "too_close_to_tell": 1}, "mean_difference": -0.03, "mean_absolute_difference_as_percent_of_the_mean_size": 37.5, "mean_absolute_difference_in_changes_between_members_as_percent_of_their_mean_size": 117.6}, "ωB97M-V against r²SCAN+rVV10": {"on_each_member's_sign": {"agree": 4, "disagree": 0}, "on_each_pair's_order": {"agree": 4, "disagree": 0, "too_close_to_tell": 2}, "mean_difference": 0.232, "mean_absolute_difference_as_percent_of_the_mean_size": 41.0, "mean_absolute_difference_in_changes_between_members_as_percent_of_their_mean_size": 83.8}, "RPBE against r²SCAN+rVV10": {"on_each_member's_sign": {"agree": 4, "disagree": 0}, "on_each_pair's_order": {"agree": 4, "disagree": 0, "too_close_to_tell": 2}, "mean_difference": -0.105, "mean_absolute_difference_as_percent_of_the_mean_size": 23.4, "mean_absolute_difference_in_changes_between_members_as_percent_of_their_mean_size": 49.0}}}, {"quantity": "the largest rise on the whole way from the reactants to the products, any desorption included, in eV", "methods_and_checks": ["Plane-wave PAW DFT on slabs in the DFT code, with no zero-point terms. A learned potential proposed the structures, r²SCAN+rVV10 converged them, and any other method is a single point on those. This sort of step missed our check against measurements. Against 4 measured apparent activation energies, of silanes with silica's OH and of water with Al–CH₃, with zero-point terms added, r²SCAN+rVV10 was off by 0.27 eV on average (31% of their mean size), and too low in 2. On the same structures the error was 0.26 eV (30%) in HSE06-D3(BJ), 0.28 eV (33%) in rev-vdW-DF2, 0.48 eV (56%) in RPBE. Of 5 differences over 0.3 eV between those cases, r²SCAN+rVV10 had the right sign in 3, and was off by 0.45 eV (55%) on average. One reference was measured in supercritical CO₂, and one is our slope through two measured rates. No barrier of a metal precursor, or on a nitride, was checked. As a rough test of energies, one molecule's ligand exchanges in r²SCAN+rVV10 released this share of a whole cycle's measured heat, which includes the film's condensation: 72% for Al₂O₃. RPBE has no dispersion term, so can put a state that dispersion binds, as it does a large adsorbed molecule, far too high. The methods' agreement is therefore also counted without it."], "members": [{"member": "Co", "note": "Its own record lists a doubt. ", "r²SCAN+rVV10": 1.01, "HSE06-D3(BJ)": 0.43, "rev-vdW-DF2": 1.58, "RPBE": 0.86, "ωB97M-V": 0.71}, {"member": "Fe", "r²SCAN+rVV10": 0.81, "HSE06-D3(BJ)": 0.54, "rev-vdW-DF2": 0.73, "RPBE": 0.23, "ωB97M-V": 0.71}, {"member": "Mn", "note": "Its own record lists a doubt.", "r²SCAN+rVV10": 0.73, "HSE06-D3(BJ)": 0.65, "rev-vdW-DF2": 0.61, "RPBE": 0.19, "ωB97M-V": 0.7}, {"member": "Ni", "note": "Its own record lists a doubt. Its largest rise ends at a product far above its lowest.", "r²SCAN+rVV10": 1.73, "HSE06-D3(BJ)": 1.52, "rev-vdW-DF2": 2.0, "RPBE": 0.86, "ωB97M-V": 1.56}, {"member": "Ru", "note": "Its value was withheld."}], "agreement": {"margin": 0.03, "all methods but RPBE": {"on_each_member's_sign": {"agree": 4, "disagree": 0}, "on_each_pair's_order": {"agree": 3, "disagree": 3}}, "all methods": {"on_each_member's_sign": {"agree": 4, "disagree": 0}, "on_each_pair's_order": {"agree": 2, "disagree": 3, "too_close_to_tell": 1}}, "HSE06-D3(BJ) against r²SCAN+rVV10": {"on_each_member's_sign": {"agree": 4, "disagree": 0}, "on_each_pair's_order": {"agree": 3, "disagree": 3}, "mean_difference": -0.285, "mean_absolute_difference_as_percent_of_the_mean_size": 26.6, "mean_absolute_difference_in_changes_between_members_as_percent_of_their_mean_size": 48.8}, "rev-vdW-DF2 against r²SCAN+rVV10": {"on_each_member's_sign": {"agree": 4, "disagree": 0}, "on_each_pair's_order": {"agree": 6, "disagree": 0}, "mean_difference": 0.16, "mean_absolute_difference_as_percent_of_the_mean_size": 24.3, "mean_absolute_difference_in_changes_between_members_as_percent_of_their_mean_size": 75.6}, "ωB97M-V against r²SCAN+rVV10": {"on_each_member's_sign": {"agree": 4, "disagree": 0}, "on_each_pair's_order": {"agree": 3, "disagree": 0, "too_close_to_tell": 3}, "mean_difference": -0.15, "mean_absolute_difference_as_percent_of_the_mean_size": 14.0, "mean_absolute_difference_in_changes_between_members_as_percent_of_their_mean_size": 27.5}, "RPBE against r²SCAN+rVV10": {"on_each_member's_sign": {"agree": 4, "disagree": 0}, "on_each_pair's_order": {"agree": 5, "disagree": 0, "too_close_to_tell": 1}, "mean_difference": -0.535, "mean_absolute_difference_as_percent_of_the_mean_size": 50.0, "mean_absolute_difference_in_changes_between_members_as_percent_of_their_mean_size": 68.8}}}, {"quantity": "the saddle's energy from the gas, in eV", "methods_and_checks": ["Plane-wave PAW DFT on slabs in the DFT code, with no zero-point terms. A learned potential proposed the structures, r²SCAN+rVV10 converged them, and any other method is a single point on those. This sort of step missed our check against measurements. Against 4 measured apparent activation energies, of silanes with silica's OH and of water with Al–CH₃, with zero-point terms added, r²SCAN+rVV10 was off by 0.27 eV on average (31% of their mean size), and too low in 2. On the same structures the error was 0.26 eV (30%) in HSE06-D3(BJ), 0.28 eV (33%) in rev-vdW-DF2, 0.48 eV (56%) in RPBE. Of 5 differences over 0.3 eV between those cases, r²SCAN+rVV10 had the right sign in 3, and was off by 0.45 eV (55%) on average. One reference was measured in supercritical CO₂, and one is our slope through two measured rates. No barrier of a metal precursor, or on a nitride, was checked. As a rough test of energies, one molecule's ligand exchanges in r²SCAN+rVV10 released this share of a whole cycle's measured heat, which includes the film's condensation: 72% for Al₂O₃. RPBE has no dispersion term, so can put a state that dispersion binds, as it does a large adsorbed molecule, far too high. The methods' agreement is therefore also counted without it."], "members": [{"member": "Co", "note": "Its own record lists a doubt. ", "r²SCAN+rVV10": -0.11, "HSE06-D3(BJ)": 0.04, "rev-vdW-DF2": -0.12, "RPBE": 0.37, "ωB97M-V": 0.23}, {"member": "Fe", "r²SCAN+rVV10": -0.51, "HSE06-D3(BJ)": -0.36, "rev-vdW-DF2": -0.44, "RPBE": 0.16, "ωB97M-V": -0.19}, {"member": "Mn", "note": "Its own record lists a doubt.", "r²SCAN+rVV10": -0.64, "HSE06-D3(BJ)": -0.5, "rev-vdW-DF2": -0.55, "RPBE": -0.04, "ωB97M-V": -0.35}, {"member": "Ni", "note": "Its own record lists a doubt. Its largest rise ends at a product far above its lowest.", "r²SCAN+rVV10": 0.04, "HSE06-D3(BJ)": 0.46, "rev-vdW-DF2": -0.1, "RPBE": 0.8, "ωB97M-V": 0.54}, {"member": "Ru", "note": "Its value was withheld."}], "agreement": {"margin": 0.03, "all methods but RPBE": {"on_each_member's_sign": {"agree": 2, "disagree": 2}, "on_each_pair's_order": {"agree": 5, "disagree": 0, "too_close_to_tell": 1}}, "all methods": {"on_each_member's_sign": {"agree": 1, "disagree": 3}, "on_each_pair's_order": {"agree": 5, "disagree": 0, "too_close_to_tell": 1}}, "HSE06-D3(BJ) against r²SCAN+rVV10": {"on_each_member's_sign": {"agree": 3, "disagree": 1}, "on_each_pair's_order": {"agree": 6, "disagree": 0}, "mean_difference": 0.215, "mean_absolute_difference_as_percent_of_the_mean_size": 66.2, "mean_absolute_difference_in_changes_between_members_as_percent_of_their_mean_size": 34.4}, "rev-vdW-DF2 against r²SCAN+rVV10": {"on_each_member's_sign": {"agree": 3, "disagree": 1}, "on_each_pair's_order": {"agree": 5, "disagree": 0, "too_close_to_tell": 1}, "mean_difference": 0.0025, "mean_absolute_difference_as_percent_of_the_mean_size": 23.8, "mean_absolute_difference_in_changes_between_members_as_percent_of_their_mean_size": 31.6}, "ωB97M-V against r²SCAN+rVV10": {"on_each_member's_sign": {"agree": 3, "disagree": 1}, "on_each_pair's_order": {"agree": 6, "disagree": 0}, "mean_difference": 0.363, "mean_absolute_difference_as_percent_of_the_mean_size": 111.5, "mean_absolute_difference_in_changes_between_members_as_percent_of_their_mean_size": 26.6}, "RPBE against r²SCAN+rVV10": {"on_each_member's_sign": {"agree": 2, "disagree": 2}, "on_each_pair's_order": {"agree": 6, "disagree": 0}, "mean_difference": 0.627, "mean_absolute_difference_as_percent_of_the_mean_size": 193.1, "mean_absolute_difference_in_changes_between_members_as_percent_of_their_mean_size": 37.3}}}, {"quantity": "the adsorption energy, in eV", "methods_and_checks": ["Plane-wave PAW DFT on slabs in the DFT code, with no zero-point terms. A learned potential proposed the structures, r²SCAN+rVV10 converged them, and any other method is a single point on those. This sort of step missed our check against measurements. Against 4 measured apparent activation energies, of silanes with silica's OH and of water with Al–CH₃, with zero-point terms added, r²SCAN+rVV10 was off by 0.27 eV on average (31% of their mean size), and too low in 2. On the same structures the error was 0.26 eV (30%) in HSE06-D3(BJ), 0.28 eV (33%) in rev-vdW-DF2, 0.48 eV (56%) in RPBE. Of 5 differences over 0.3 eV between those cases, r²SCAN+rVV10 had the right sign in 3, and was off by 0.45 eV (55%) on average. One reference was measured in supercritical CO₂, and one is our slope through two measured rates. No barrier of a metal precursor, or on a nitride, was checked. As a rough test of energies, one molecule's ligand exchanges in r²SCAN+rVV10 released this share of a whole cycle's measured heat, which includes the film's condensation: 72% for Al₂O₃. RPBE has no dispersion term, so can put a state that dispersion binds, as it does a large adsorbed molecule, far too high. The methods' agreement is therefore also counted without it."], "members": [{"member": "Co", "note": "Its own record lists a doubt. ", "r²SCAN+rVV10": -0.88, "HSE06-D3(BJ)": -0.39, "rev-vdW-DF2": -1.31, "RPBE": -0.49, "ωB97M-V": -0.48}, {"member": "Fe", "r²SCAN+rVV10": -0.92, "HSE06-D3(BJ)": -0.86, "rev-vdW-DF2": -0.72, "RPBE": -0.08, "ωB97M-V": -0.91}, {"member": "Mn", "note": "Its own record lists a doubt.", "r²SCAN+rVV10": -1.05, "HSE06-D3(BJ)": -0.97, "rev-vdW-DF2": -0.9, "RPBE": -0.23, "ωB97M-V": -0.96}, {"member": "Ni", "note": "Its own record lists a doubt. Its largest rise ends at a product far above its lowest.", "r²SCAN+rVV10": -0.93, "HSE06-D3(BJ)": -0.83, "rev-vdW-DF2": -0.71, "RPBE": -0.06, "ωB97M-V": -0.91}, {"member": "Ru", "note": "Its own record lists a doubt.", "r²SCAN+rVV10": -1.04, "HSE06-D3(BJ)": -0.97, "rev-vdW-DF2": -0.98, "RPBE": -0.44, "ωB97M-V": -0.93}], "agreement": {"margin": 0.03, "all methods but RPBE": {"on_each_member's_sign": {"agree": 5, "disagree": 0}, "on_each_pair's_order": {"agree": 2, "disagree": 4, "too_close_to_tell": 4}}, "all methods": {"on_each_member's_sign": {"agree": 5, "disagree": 0}, "on_each_pair's_order": {"agree": 2, "disagree": 4, "too_close_to_tell": 4}}, "HSE06-D3(BJ) against r²SCAN+rVV10": {"on_each_member's_sign": {"agree": 5, "disagree": 0}, "on_each_pair's_order": {"agree": 8, "disagree": 0, "too_close_to_tell": 2}, "mean_difference": 0.16, "mean_absolute_difference_as_percent_of_the_mean_size": 16.6, "mean_absolute_difference_in_changes_between_members_as_percent_of_their_mean_size": 193.5}, "rev-vdW-DF2 against r²SCAN+rVV10": {"on_each_member's_sign": {"agree": 5, "disagree": 0}, "on_each_pair's_order": {"agree": 4, "disagree": 4, "too_close_to_tell": 2}, "mean_difference": 0.04, "mean_absolute_difference_as_percent_of_the_mean_size": 22.0, "mean_absolute_difference_in_changes_between_members_as_percent_of_their_mean_size": 313.0}, "ωB97M-V against r²SCAN+rVV10": {"on_each_member's_sign": {"agree": 5, "disagree": 0}, "on_each_pair's_order": {"agree": 6, "disagree": 0, "too_close_to_tell": 4}, "mean_difference": 0.126, "mean_absolute_difference_as_percent_of_the_mean_size": 13.1, "mean_absolute_difference_in_changes_between_members_as_percent_of_their_mean_size": 189.1}, "RPBE against r²SCAN+rVV10": {"on_each_member's_sign": {"agree": 5, "disagree": 0}, "on_each_pair's_order": {"agree": 4, "disagree": 4, "too_close_to_tell": 2}, "mean_difference": 0.704, "mean_absolute_difference_as_percent_of_the_mean_size": 73.0, "mean_absolute_difference_in_changes_between_members_as_percent_of_their_mean_size": 260.9}}}, {"quantity": "the reaction energy, in eV", "methods_and_checks": ["Plane-wave PAW DFT on slabs in the DFT code, with no zero-point terms. A learned potential proposed the structures, r²SCAN+rVV10 converged them, and any other method is a single point on those. This sort of step missed our check against measurements. Against 4 measured apparent activation energies, of silanes with silica's OH and of water with Al–CH₃, with zero-point terms added, r²SCAN+rVV10 was off by 0.27 eV on average (31% of their mean size), and too low in 2. On the same structures the error was 0.26 eV (30%) in HSE06-D3(BJ), 0.28 eV (33%) in rev-vdW-DF2, 0.48 eV (56%) in RPBE. Of 5 differences over 0.3 eV between those cases, r²SCAN+rVV10 had the right sign in 3, and was off by 0.45 eV (55%) on average. One reference was measured in supercritical CO₂, and one is our slope through two measured rates. No barrier of a metal precursor, or on a nitride, was checked. As a rough test of energies, one molecule's ligand exchanges in r²SCAN+rVV10 released this share of a whole cycle's measured heat, which includes the film's condensation: 72% for Al₂O₃. RPBE has no dispersion term, so can put a state that dispersion binds, as it does a large adsorbed molecule, far too high. The methods' agreement is therefore also counted without it."], "members": [{"member": "Co", "note": "Its own record lists a doubt. ", "r²SCAN+rVV10": 0.02, "HSE06-D3(BJ)": -0.08, "rev-vdW-DF2": 0.15, "RPBE": -0.05, "ωB97M-V": -0.11}, {"member": "Fe", "r²SCAN+rVV10": -0.18, "HSE06-D3(BJ)": -0.32, "rev-vdW-DF2": -0.14, "RPBE": -0.3, "ωB97M-V": -0.36}, {"member": "Mn", "note": "Its own record lists a doubt.", "r²SCAN+rVV10": -0.6, "HSE06-D3(BJ)": -0.57, "rev-vdW-DF2": -0.56, "RPBE": -0.62, "ωB97M-V": -0.55}, {"member": "Ni", "note": "Its own record lists a doubt. Its largest rise ends at a product far above its lowest.", "r²SCAN+rVV10": 0.07, "HSE06-D3(BJ)": 0.03, "rev-vdW-DF2": 0.53, "RPBE": 0.46, "ωB97M-V": -0.08}, {"member": "Ru", "note": "Its own record lists a doubt.", "r²SCAN+rVV10": 1.62, "HSE06-D3(BJ)": 1.64, "rev-vdW-DF2": 1.96, "RPBE": 1.78, "ωB97M-V": 1.64}], "agreement": {"margin": 0.03, "all methods but RPBE": {"on_each_member's_sign": {"agree": 3, "disagree": 2}, "on_each_pair's_order": {"agree": 9, "disagree": 0, "too_close_to_tell": 1}}, "all methods": {"on_each_member's_sign": {"agree": 3, "disagree": 2}, "on_each_pair's_order": {"agree": 9, "disagree": 0, "too_close_to_tell": 1}}, "HSE06-D3(BJ) against r²SCAN+rVV10": {"on_each_member's_sign": {"agree": 3, "disagree": 0, "too_close_to_tell": 2}, "on_each_pair's_order": {"agree": 10, "disagree": 0}, "mean_difference": -0.046, "mean_absolute_difference_as_percent_of_the_mean_size": 13.3, "mean_absolute_difference_in_changes_between_members_as_percent_of_their_mean_size": 9.8}, "rev-vdW-DF2 against r²SCAN+rVV10": {"on_each_member's_sign": {"agree": 4, "disagree": 0, "too_close_to_tell": 1}, "on_each_pair's_order": {"agree": 10, "disagree": 0}, "mean_difference": 0.202, "mean_absolute_difference_as_percent_of_the_mean_size": 40.6, "mean_absolute_difference_in_changes_between_members_as_percent_of_their_mean_size": 24.3}, "ωB97M-V against r²SCAN+rVV10": {"on_each_member's_sign": {"agree": 3, "disagree": 1, "too_close_to_tell": 1}, "on_each_pair's_order": {"agree": 9, "disagree": 0, "too_close_to_tell": 1}, "mean_difference": -0.078, "mean_absolute_difference_as_percent_of_the_mean_size": 21.3, "mean_absolute_difference_in_changes_between_members_as_percent_of_their_mean_size": 13.4}, "RPBE against r²SCAN+rVV10": {"on_each_member's_sign": {"agree": 4, "disagree": 0, "too_close_to_tell": 1}, "on_each_pair's_order": {"agree": 10, "disagree": 0}, "mean_difference": 0.068, "mean_absolute_difference_as_percent_of_the_mean_size": 30.5, "mean_absolute_difference_in_changes_between_members_as_percent_of_their_mean_size": 26.7}}}]}